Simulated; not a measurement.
{"material": "amorphous SiO₂/largely crystalline HfO₂ with an oxide layer of 50% Dy and 50% Y", "family": "dipole layers between amorphous silica and largely crystalline hafnia", "design": {"dopant": "Dy", "codopant": "Y", "share": 50}, "added_cations_1e14_per_cm2": {"Dy": 3.63, "Y": 3.63}, "method": "Learned potentials made this structure. NEP89 quenched the two films, and PET-MAD relaxed them, and then, with every mass set to 25 u, melted the middle of the stack at 5000 K, held it at 3200 K for 4.5 ps, cooled it to 1400 K in 9 ps and then to 100 K, and relaxed it. r²SCAN in our DFT code at 500 eV (PAW, Γ point, dipole correction) then relaxed it for up to 12 steps, towards 0.12 eV/Å. Atoms tagged 0 stayed where the potentials put them, and those tagged 2 moved as one body. The undoped stacks' and crystalline oxides' values were calculated beforehand in our DFT code, with the same PAW files. A threshold shift is the vacuum step of a blank, which is the same stack with a layer of HfO₂, less this stack's. The learned potential is poor for open 4f shells, so it melted Y in place of Dy, and only the DFT relaxation tells the two apart. There Dy is trivalent, with its 4f electrons held in the core, so their levels are left out of the gap.", "check_against_measurements": "This method missed its check: for six elements, differences between mean shifts were 0.32 V off, where 0.25 was allowed and predicting no change gives 0.44. That supports a large change's direction, and not its size. The other quantities are unchecked. Measured with Dy alone, in other stacks: about −0.25 V from a 1 nm cap, of which an unknown share reached the interface (Van Elshocht et al., Journal of Vacuum Science and Technology B 27, 209, 2009). Measured with Y alone, in other stacks: −0.14 V for 0.1 nm of its oxide, and −0.22 V for 0.7 nm (Zheng et al., IEEE Transactions on Electron Devices, 2022).", "limits": "There is no silicon channel, gate metal or fixed charge, and the layer was put at the interface by hand. The potentials have no explicit long-range electrostatics. PET-MAD's energies favour large dipoles more than r²SCAN's do, so it probably exaggerates differences between layers. The slab's free faces can set its gap. The melt's height is fixed by an assumed volume for each oxide, which the added thickness mostly repeats.", "note": "This is one small glass. Its step scatters from glass to glass by 0.6 to 1.2 V, depending on the layer, so only the mean of many is a prediction. A state's shares are as our DFT code divides it among the atoms, and another division would give other shares.", "caution": "Some of these results are doubtful; see the notes after them.", "zero_of_the_shifts": "The blank only adds HfO₂ to HfO₂, which should shift nothing, yet its vacuum step lies 0.26 ± 0.05 V from that of the stack with no layer, for an unknown cause. So the zero of these shifts is unsure by about that much, and those from the blank were mostly more negative than the measured ones.", "threshold_shift_of_all_cells_V": {"mean": -0.301, "standard_error": 0.07, "cells": 128, "mean_from_the_stack_with_no_layer": -0.036}, "r2SCAN": {"vacuum_step_hafnia_less_silica_eV": -1.625, "slab_gap_eV": 3.904, "highest_filled_state_shares": {"Si": 0.04, "O": 0.96, "Hf": 0.0, "Dy": 0.01, "Y": 0.0}, "lowest_empty_state_shares": {"Si": 0.0, "O": 0.39, "Hf": 0.61, "Dy": 0.0, "Y": 0.0}, "threshold_shift_V": -0.288, "largest_force_left_eV_per_angstrom": 0.074, "dopants": {"Dy": {"effective_coordination_number": 5.73, "oxygen_bond_angstrom": 2.273, "share_of_its_oxygens_on_Si": 0.58, "share_of_its_oxygens_on_Hf": 0.47}, "Y": {"effective_coordination_number": 5.05, "oxygen_bond_angstrom": 2.277, "share_of_its_oxygens_on_Si": 0.42, "share_of_its_oxygens_on_Hf": 0.58}}, "Si_O_Si_bridges": 40, "oxygens_on_one_Si": 16, "O_O_bonds": 0}, "structure_from_the_learned_potentials": {"cell_angstrom": [10.5, 10.5, 29.0], "elements": "Si Si O O O O Si Si O Si Si Si O O Si O O O O O Si Si Si O Si Si O O Si Si O Si O O O O O Si Si O O O O O O O O O O O Si O Si O O O Si O O O Si O O O O O O O O Si Si O O O O O O O O Hf Hf O Hf Hf O O Hf O O Hf Hf O O O Hf O O O O O O O Hf O O Hf Hf Hf Hf O O Hf Hf O O O Hf Hf O O O O O O Hf O O Hf Hf O O O O Hf O O Hf O O O Hf O Hf O O O Dy O O Dy O Y O O Y Y O O O Y O Dy O Dy", "tags": "01010001011101111101010101100000111011110001101110110101101000011001101012222211222222211221121212121111111222211221222111212212121221111122111111111111111111111111", "positions_angstrom": [[0.085, 1.847, 6.198], [1.055, 8.156, 9.24], [5.733, 1.923, 8.861], [1.477, 3.105, 11.369], [9.48, 2.924, 5.567], [9.494, 8.159, 6.138], [8.336, 3.964, 6.194], [2.894, 0.673, 16.496], [6.788, 7.422, 5.908], [3.091, 2.981, 11.259], [6.902, 1.471, 9.87], [3.666, 0.548, 12.849], [6.843, 3.628, 5.619], [9.21, 6.651, 13.927], [2.026, 8.576, 12.162], [4.963, 10.108, 13.059], [5.765, 6.515, 12.18], [2.044, 10.026, 15.834], [8.656, 5.58, 6.09], [8.158, 6.412, 10.733], [0.212, 9.227, 6.489], [10.485, 3.732, 11.438], [4.4, 2.756, 8.466], [9.492, 2.844, 12.38], [8.275, 7.118, 6.57], [8.781, 7.433, 9.661], [1.48, 8.848, 10.647], [4.267, 8.167, 5.127], [3.259, 9.254, 5.877], [3.869, 7.798, 8.245], [1.657, 8.867, 5.766], [5.261, 3.991, 5.88], [8.479, 0.433, 12.279], [3.281, 7.581, 12.271], [1.196, 5.757, 14.564], [4.216, 2.88, 5.255], [2.357, 10.037, 12.842], [7.74, 9.704, 11.37], [6.925, 5.633, 11.43], [3.561, 3.396, 9.722], [1.594, 2.156, 5.649], [10.28, 0.24, 6.002], [2.362, 7.375, 8.673], [4.69, 7.721, 9.598], [3.548, 1.442, 11.48], [8.092, 7.309, 8.19], [8.372, 1.512, 9.171], [3.793, 4.058, 12.242], [7.078, 2.414, 11.187], [3.715, 9.208, 7.448], [8.067, 2.052, 12.427], [8.697, 8.935, 10.293], [5.203, 6.975, 5.806], [7.549, 4.896, 12.788], [8.313, 3.641, 7.774], [7.349, 8.71, 12.552], [8.067, 5.486, 14.231], [0.012, 2.103, 7.8], [10.368, 7.087, 9.512], [4.516, 6.73, 7.246], [3.172, 1.799, 5.926], [5.078, 5.465, 5.18], [3.427, 1.845, 7.537], [0.138, 5.234, 12.112], [9.882, 3.641, 9.92], [3.462, 0.288, 5.37], [4.916, 3.97, 7.493], [3.997, 1.653, 14.016], [6.64, 10.473, 10.442], [9.313, 2.744, 8.668], [0.266, 6.284, 13.37], [0.502, 9.185, 8.108], [2.704, 2.248, 16.264], [4.352, 4.28, 22.06], [1.876, 2.524, 23.818], [4.685, 6.029, 23.872], [9.934, 2.522, 23.873], [1.876, 6.027, 23.819], [6.03, 4.857, 10.381], [9.767, 6.363, 18.556], [3.242, 9.526, 22.345], [7.124, 9.528, 23.817], [5.83, 7.775, 23.447], [0.578, 4.272, 23.448], [4.352, 0.777, 22.061], [1.824, 7.777, 21.859], [0.577, 7.773, 23.446], [8.263, 7.82, 18.091], [8.188, 0.669, 15.307], [0.58, 0.772, 23.448], [8.493, 9.525, 22.345], [7.941, 6.014, 19.955], [5.521, 7.716, 18.146], [9.604, 0.774, 22.06], [8.101, 2.588, 15.886], [7.075, 7.773, 21.86], [10.054, 2.468, 16.61], [1.876, 9.524, 23.818], [0.143, 8.27, 18.96], [7.126, 6.028, 23.819], [8.794, 4.325, 15.069], [2.889, 9.483, 20.166], [6.936, 4.121, 19.453], [0.544, 2.558, 20.048], [8.138, 0.765, 18.129], [1.895, 7.611, 19.786], [1.628, 4.329, 19.759], [3.241, 6.029, 22.345], [5.827, 0.775, 23.447], [4.684, 9.525, 23.872], [7.122, 2.524, 23.817], [4.201, 9.332, 18.293], [9.455, 9.569, 17.925], [9.935, 6.023, 23.87], [1.824, 4.276, 21.862], [5.626, 5.002, 18.238], [8.491, 2.522, 22.346], [8.492, 6.024, 22.345], [4.682, 2.529, 23.873], [8.203, 9.513, 20.16], [3.024, 2.59, 20.191], [2.767, 7.982, 17.973], [9.602, 4.271, 22.061], [8.251, 2.497, 20.23], [3.242, 2.528, 22.345], [7.074, 0.775, 21.861], [0.203, 0.509, 18.664], [5.827, 4.277, 23.448], [9.629, 2.374, 18.593], [7.072, 4.277, 21.862], [5.772, 2.409, 19.297], [1.825, 0.778, 21.86], [9.603, 7.774, 22.058], [6.981, 7.942, 19.616], [4.377, 4.684, 15.824], [3.019, 5.992, 20.243], [6.953, 0.839, 19.758], [5.677, 9.757, 19.624], [4.353, 7.777, 22.058], [9.934, 9.523, 23.872], [1.828, 0.982, 19.817], [10.023, 8.967, 16.164], [5.326, 6.299, 16.51], [2.936, 0.595, 18.187], [4.492, 0.016, 16.582], [6.033, 2.527, 16.038], [5.941, 0.481, 14.978], [2.488, 4.322, 17.974], [6.749, 6.049, 15.04], [5.304, 8.031, 13.591], [0.766, 7.848, 13.024], [1.0, 4.215, 16.355], [7.152, 2.376, 13.742], [7.961, 3.546, 17.858], [8.641, 9.206, 14.433], [1.732, 7.854, 15.936], [0.462, 6.344, 17.006], [6.657, 8.923, 15.125], [10.369, 4.334, 18.464], [5.062, 3.578, 14.079], [4.066, 7.435, 15.512], [4.35, 3.202, 17.591], [0.499, 6.085, 20.103], [4.193, 5.997, 10.769]]}, "structure_after_r2SCAN": {"cell_angstrom": [10.5, 10.5, 29.0], "elements": "Si Si O O O O Si Si O Si Si Si O O Si O O O O O Si Si Si O Si Si O O Si Si O Si O O O O O Si Si O O O O O O O O O O O Si O Si O O O Si O O O Si O O O O O O O O Si Si O O O O O O O O Hf Hf O Hf Hf O O Hf O O Hf Hf O O O Hf O O O O O O O Hf O O Hf Hf Hf Hf O O Hf Hf O O O Hf Hf O O O O O O Hf O O Hf Hf O O O O Hf O O Hf O O O Hf O Hf O O O Dy O O Dy O Y O O Y Y O O O Y O Dy O Dy", "tags": "01010001011101111101010101100000111011110001101110110101101000011001101012222211222222211221121212121111111222211221222111212212121221111122111111111111111111111111", "positions_angstrom": [[0.085, 1.847, 6.198], [1.032, 8.12, 9.206], [5.733, 1.923, 8.861], [1.456, 2.987, 11.35], [9.48, 2.924, 5.567], [9.494, 8.159, 6.138], [8.336, 3.964, 6.194], [2.847, 0.54, 16.259], [6.788, 7.422, 5.908], [3.064, 2.88, 11.204], [6.91, 1.406, 9.812], [3.69, 0.41, 12.674], [6.843, 3.628, 5.619], [9.166, 6.511, 13.816], [2.0, 8.452, 12.088], [4.99, 9.969, 12.826], [5.73, 6.322, 12.084], [1.962, 9.886, 15.66], [8.656, 5.58, 6.09], [8.154, 6.323, 10.673], [0.212, 9.227, 6.489], [10.476, 3.624, 11.413], [4.4, 2.756, 8.466], [9.506, 2.699, 12.338], [8.275, 7.118, 6.57], [8.803, 7.359, 9.638], [1.401, 8.804, 10.624], [4.267, 8.167, 5.127], [3.259, 9.254, 5.877], [3.869, 7.798, 8.245], [1.657, 8.867, 5.766], [5.261, 3.991, 5.88], [8.434, 0.313, 12.213], [3.215, 7.406, 12.135], [1.169, 5.617, 14.43], [4.216, 2.88, 5.255], [2.395, 9.893, 12.758], [7.714, 9.602, 11.279], [6.918, 5.5, 11.311], [3.523, 3.393, 9.693], [1.594, 2.156, 5.649], [10.28, 0.24, 6.002], [2.362, 7.375, 8.673], [4.688, 7.686, 9.597], [3.512, 1.326, 11.327], [8.092, 7.309, 8.19], [8.385, 1.49, 9.139], [3.786, 3.932, 12.186], [7.058, 2.311, 11.158], [3.715, 9.208, 7.448], [8.068, 1.931, 12.366], [8.754, 8.855, 10.275], [5.203, 6.975, 5.806], [7.561, 4.734, 12.638], [8.313, 3.641, 7.774], [7.294, 8.573, 12.418], [8.04, 5.317, 14.092], [0.012, 2.103, 7.8], [10.382, 7.002, 9.446], [4.516, 6.73, 7.246], [3.172, 1.799, 5.926], [5.078, 5.465, 5.18], [3.427, 1.845, 7.537], [0.108, 5.141, 12.02], [9.87, 3.623, 9.911], [3.462, 0.288, 5.37], [4.916, 3.97, 7.493], [4.05, 1.492, 13.84], [6.659, 10.382, 10.312], [9.313, 2.744, 8.668], [0.226, 6.176, 13.274], [0.502, 9.185, 8.108], [2.67, 2.113, 16.012], [4.314, 4.131, 21.818], [1.838, 2.375, 23.576], [4.646, 5.88, 23.63], [9.896, 2.373, 23.63], [1.838, 5.878, 23.576], [6.038, 4.755, 10.227], [9.706, 6.208, 18.353], [3.204, 9.377, 22.103], [7.086, 9.379, 23.574], [5.792, 7.626, 23.204], [0.54, 4.123, 23.205], [4.314, 0.628, 21.819], [1.786, 7.628, 21.617], [0.539, 7.624, 23.204], [8.196, 7.661, 17.864], [8.139, 0.478, 15.174], [0.542, 0.624, 23.206], [8.454, 9.376, 22.103], [7.907, 5.869, 19.754], [5.445, 7.552, 17.951], [9.566, 0.625, 21.818], [8.055, 2.409, 15.744], [7.037, 7.624, 21.617], [10.02, 2.298, 16.425], [1.838, 9.376, 23.576], [0.071, 8.115, 18.777], [7.088, 5.879, 23.577], [8.769, 4.172, 14.942], [2.86, 9.338, 19.915], [6.889, 3.975, 19.247], [0.529, 2.399, 19.833], [8.107, 0.64, 17.91], [1.845, 7.458, 19.546], [1.579, 4.183, 19.529], [3.203, 5.88, 22.103], [5.789, 0.626, 23.205], [4.646, 9.376, 23.63], [7.084, 2.376, 23.575], [4.145, 9.183, 18.044], [9.411, 9.424, 17.745], [9.897, 5.874, 23.628], [1.786, 4.127, 21.62], [5.581, 4.849, 18.054], [8.453, 2.374, 22.104], [8.454, 5.875, 22.102], [4.644, 2.38, 23.631], [8.162, 9.366, 19.914], [3.005, 2.448, 19.949], [2.709, 7.835, 17.742], [9.564, 4.122, 21.819], [8.219, 2.342, 20.012], [3.204, 2.379, 22.103], [7.036, 0.626, 21.618], [0.182, 0.345, 18.462], [5.789, 4.128, 23.206], [9.606, 2.22, 18.402], [7.034, 4.128, 21.62], [5.737, 2.264, 19.101], [1.786, 0.629, 21.618], [9.565, 7.626, 21.816], [6.926, 7.793, 19.38], [4.342, 4.524, 15.673], [2.986, 5.852, 20.006], [6.902, 0.697, 19.525], [5.644, 9.62, 19.343], [4.315, 7.628, 21.816], [9.896, 9.374, 23.63], [1.816, 0.833, 19.579], [9.98, 8.787, 16.0], [5.273, 6.15, 16.326], [2.95, 0.512, 17.954], [4.42, -0.174, 16.313], [5.986, 2.343, 15.922], [5.919, 0.324, 14.788], [2.432, 4.168, 17.756], [6.704, 5.857, 14.872], [5.245, 7.894, 13.423], [0.742, 7.742, 12.972], [0.932, 4.058, 16.155], [7.162, 2.259, 13.678], [7.933, 3.414, 17.673], [8.584, 9.03, 14.306], [1.66, 7.71, 15.739], [0.417, 6.199, 16.831], [6.593, 8.743, 14.987], [10.322, 4.178, 18.268], [5.068, 3.452, 13.962], [4.019, 7.276, 15.316], [4.29, 3.028, 17.422], [0.466, 5.935, 19.88], [4.186, 5.866, 10.628]]}, "notes_on_the_results": {"known_limit": "Where our DFT code holds a lanthanide's 4f shell in the core, it uses pslibrary's PAW files with an added f projector. That projector was set by agreement with VASP, so a repeat in VASP isn't wholly independent. "}, "run_times": ["melt and quench of 2 cells with the learned potential PET-MAD, 64 runs (164 atoms): 2,441 to 5,552 s each on 4 vCPUs (AMD EPYC, Intel Xeon).", "r²SCAN relaxation in our DFT code, 128 runs (164 atoms): 108 to 2,228 s each on 16 vCPUs (AMD EPYC, Intel Xeon).", "HSE06 single point in our DFT code, 4 runs (164 atoms): 458 to 1,429 s each on 16 vCPUs (AMD EPYC, Intel Xeon)."]}